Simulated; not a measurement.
{"formula": "Ti6O", "space_group": "P-31c", "property": "dilute substitutional solute", "of": {"solute": "Cu"}, "method": {"name": "r²SCAN supercell, relaxed in a fixed cell and corrected for its strain", "program": "dft", "known_error": "In pure non-magnetic metals, plain r²SCAN missed 22 measured heats of solution by 0.13 eV on average and up to 0.5, 32 changes of volume by 0.6 Å³ and up to 3.8, with transition metals' the worst, and 18 bindings with a vacancy by 0.07 eV and up to 0.2, and all three heats at saturation were 0.3 to 0.7 eV too high; no compound was checked."}, "notes": ["One atom of Cu took the place of one of Ti or O in a supercell of 56 atoms that repeats every 9.4 Å, and the atoms were relaxed in the fixed cell. Each of two unlike sites was calculated.", "No site between the atoms was calculated. Each relaxation kept its starting symmetry, so a lower form with less would have been missed. Zero-point motion and the entropy of vibrations are left out."], "values": {"replaces": "Ti", "heat_of_solution_from_its_element_eV": 1.05, "chemical_potential_of_the_replaced_atom_for_that_heat_from_its_element_eV": -0.03, "heat_of_solution_at_saturation_eV": 1.37, "change_of_volume_Å3_per_solute_atom": -3.4}, "structure": {"cell": {"a": 5.103, "c": 9.444}, "sites": [["Ti", "12i", -0.005, 0.3316, 0.619], ["O", "2c", "1/3", "2/3", 0.25]], "relaxed_in": "r²SCAN", "starting_structure": "a measured one from the Crystallography Open Database"}, "ground_state": {"method": "r²SCAN", "program": "dft", "energy_above_hull_meV_per_atom": 0, "magnetic_order": "none"}, "notes_on_the_results": {"notes": ["Its heat of solution on Ti is 1.05 eV, counted from fcc Cu (space group Fm-3m). That is for the growth of the host that favours the solute most, with a chemical potential, counted from the element at 0 K, of −0.03 eV for Ti, in equilibrium with solid Ti₃O from our own calculations. It would be 2.66 eV on O, in the growth that favours each. So those differences aren't site preferences. In a growth in which the host is poorest in Ti, the Cu prefers the site of Ti to that of O by 1.77 eV. In a growth in which the host is poorest in O, the Cu prefers the site of Ti to that of O by 1.58 eV. At saturation the heat on Ti is 1.37 eV, with chemical potentials, counted from the elements at 0 K, of −0.31 eV for Cu and −0.02 eV for Ti, in equilibrium with solid Ti₄Cu₂O from the Materials Project. The higher that is, the less dissolves.", "Relaxing moves the nearest atom, O, by 0.17 Å outwards. By the cell's stress and the host's bulk modulus, each atom of Cu would shrink the crystal by 3.4 Å³, or 22% of a mean atom's volume. The Cu has next to no moment."]}, "run_times": {"this_property": ["Choice of a supercell: 2 s on 16 vCPUs (AMD EPYC).", "r²SCAN single point (14 atoms, 864 k-points): 42 s on 4 vCPUs (Intel Xeon 6975P-C).", "r²SCAN single point, 6 runs: from 12 s (14 atoms, 864 k-points) to 9.4 min (56 atoms, 6×6×6 k-mesh) on 16 vCPUs (AMD EPYC), summing to 17 min.", "r²SCAN relaxation in a fixed cell, 4 runs (56 atoms, 3×3×3 k-mesh): from 62 s (5 steps) to 2.6 min (6 steps) on 16 vCPUs, summing to 6.8 min.", "Together these used 6.4 vCPU-hours.", "Its runs, timed or not, include those on the perfect crystal, but not any shared ones behind its elements' energies and its competing phases."]}}